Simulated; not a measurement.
{"formula": "C7H3Li2NO4", "space_group": "C2/c", "property": "relaxed structure and formation energy", "method": {"name": "r²SCAN+rVV10", "program": "dft", "known_error": "On molecular and organic crystals with hydrogen in our tests, none with a Hubbard U, it put 14 formation energies 0.1 eV per atom below their measured enthalpies, and made volumes 5% too small, on average. Its competing phases and elements may have used any of our builds. Put on one zero, their energies agreed within 0.13 meV per atom in nine of ten, but about one magnetic run in fifty ended in another state."}, "notes": ["The hull is built from a list of measured and predicted phases of these elements, in the same method. Most of those were relaxed by a learned potential and then loosely by DFT, which in a few left the potential's cell as it was.", "An organic compound can lie far above the hull and still keep, since its bonds change only over high barriers.", "The groups are judged by their atoms' distances, and leave out bonds to metals.", "A label such as Li1 counts that element's sites, in the structure's order.", "The formation energy is relative to bcc Li, graphite, O₂ molecules, N₂ molecules and H₂ molecules.", "Our list of phases has no other structure of this formula, so none was compared.", "The gap in r²SCAN+rVV10 is typically 20 to 30% too narrow, by our tests."], "caution": "Some of these results are doubtful; see the notes after them.", "structure": {"cell": {"a": 12.095, "b": 11.035, "c": 11.154, "beta": 108.84}, "sites": [["Li", "8f", 0.0181, 0.0639, 0.3762], ["Li", "8f", 0.1486, 0.3052, 0.4639], ["C", "8f", 0.0435, 0.2016, 0.9681], ["C", "8f", 0.1037, 0.3014, 0.9215], ["C", "8f", 0.1092, 0.418, 0.9701], ["C", "8f", 0.1585, 0.2788, 0.8315], ["C", "8f", 0.2086, 0.1472, 0.288], ["C", "8f", 0.2186, 0.4863, 0.851], ["C", "8f", 0.2204, 0.3719, 0.7985], ["O", "8f", 0.0076, 0.2287, 0.4524], ["O", "8f", 0.0498, 0.0971, 0.9291], ["O", "8f", 0.1226, 0.0789, 0.2738], ["O", "8f", 0.2399, 0.2308, 0.3696], ["N", "8f", 0.1616, 0.4892, 0.4327], ["H", "8f", 0.0698, 0.4364, 0.0428], ["H", "8f", 0.1546, 0.1886, 0.7915], ["H", "8f", 0.2355, 0.0613, 0.6743]], "relaxed_in": "r²SCAN+rVV10", "before_relaxation": {"source": "a measured one from the Crystallography Open Database", "space_group": "C2/c", "cell": {"a": 12.692, "b": 10.977, "c": 11.2, "beta": 105.83}, "sites": [["Li", "8f", 0.0192, 0.0684, 0.3768], ["Li", "8f", 0.1505, 0.3043, 0.4729], ["C", "8f", 0.0407, 0.199, 0.9587], ["C", "8f", 0.1045, 0.2991, 0.9166], ["C", "8f", 0.1071, 0.4144, 0.9655], ["C", "8f", 0.1637, 0.2774, 0.8312], ["C", "8f", 0.2015, 0.1499, 0.2836], ["C", "8f", 0.2234, 0.4828, 0.8563], ["C", "8f", 0.2263, 0.3693, 0.8016], ["O", "8f", 0.019, 0.2276, 0.4713], ["O", "8f", 0.0523, 0.0942, 0.9251], ["O", "8f", 0.1151, 0.089, 0.2636], ["O", "8f", 0.2336, 0.2261, 0.3706], ["N", "8f", 0.1628, 0.492, 0.4342], ["H", "8f", 0.0682, 0.4285, 0.0235], ["H", "8f", 0.1611, 0.2013, 0.7941], ["H", "8f", 0.2338, 0.0448, 0.6624]]}}, "values": {"formation_energy_eV_per_atom": -0.774, "energy_above_hull_meV_per_atom": 186, "cohesive_energy_eV_per_atom": 5.5, "band_gap_eV": 3.47, "gap_is_direct": false, "least_direct_gap_eV": 3.48, "density_g_per_cm3": 1.69, "volume_Å3_per_atom": 10.36, "magnetic_order": "none", "covalent_groups_of_non_metals_per_formula_unit": {"C7H3NO4": 1}, "dimensions_of_bonding": 3, "is_polar": false, "nearest_neighbours_Å": {"C–H": 1.08, "C–O": 1.24, "C–N": 1.34, "C–C": 1.39, "Li–O": 1.87}, "neighbours": {"Li1": "5 O (4 at 1.87 to 2.03 and 1 at 2.58 Å)", "Li2": "3 O (1 at 1.87, 1 at 1.94 and 1 at 1.95 Å) and 1 N at 2.08 Å [LiO₃N tetrahedron, angles 95 to 123°]", "C1 and C5": "2 O at 1.24 to 1.27 Å (124 to 125° apart) and 1 C at 1.50 Å", "C2 and C7": "3 C at 1.39 to 1.50 Å", "C3 and C6": "1 H at 1.08 Å, 1 N at 1.34 Å and 1 C at 1.39 Å (N–C–C 123 to 124°)", "C4": "1 H at 1.09 Å and 2 C at 1.39 Å (C–C–C 119°)", "O1, O3 and O4": "1 C at 1.25 to 1.27 Å and 2 Li at 1.87 to 2.03 Å", "O2": "1 C at 1.24 Å and 2 Li at 1.87 and 2.58 Å", "N": "2 C at 1.34 Å (117° apart) and 1 Li at 2.08 Å", "H1, H2 and H3": "1 C at 1.08 to 1.09 Å"}, "shortest_distances_of_other_pairs_Å": {"Li–C": 2.59, "Li–Li": 2.62}, "lowest_mixture_of_other_formulas": [{"formula": "Li2CO3", "space_group": "C2/c", "share_of_atoms": 0.353, "formation_energy_eV_per_atom": -2.05, "structure_is_from": "the Materials Project"}, {"formula": "NH4CH2O2N", "space_group": "Ibam", "share_of_atoms": 0.324, "formation_energy_eV_per_atom": -0.731, "structure_is_from": "the Materials Project"}, {"formula": "C", "share_of_atoms": 0.324}], "energy_above_that_mixture_meV_per_atom": 186}, "measured": ["Measured at 298 K: a = 12.692 Å, b = 10.977 Å, c = 11.200 Å and β = 105.83° (Banerjee et al., Crystal Growth & Design, 2010; COD 4502404). The relaxed volume is 6.2% smaller. In the measured cell, the relaxed fractional coordinates put every atom within 0.23 Å of its measured place."], "notes_on_the_results": {"notes": ["DFT reaches this structure both by itself and after a learned potential has taken the relaxation's first steps. No distortion of lower symmetry was looked for, except any that an order of spins or orbitals brings, so the crystal may be unstable against one.", "Its volume ends 6% smaller than in the measured structure from which it began.", "Through its 5 O, Li1 shares edges with 2 Li, and a corner with 1 Li (Li–O–Li 105°). Through its 3 O and 1 N, Li2 shares an edge with 1 Li, and a corner with 1 Li (Li–O–Li 105°). That count leaves out C.", "No moments survive from a start with parallel spins.", "The band gap is indirect, from the zone-boundary point k = (0.5, 0.5, 0) to Γ. The least direct gap lies at a point near k = (0, 0.27, 0). Here k is in the reciprocal axes of the conventional cell."]}, "run_times": {"relaxation_and_ground_state": ["The learned potential PET-MAD, first guess at the structure, which DFT may not use (68 atoms): 28 s on 4 vCPUs (AMD EPYC).", "r²SCAN+rVV10 single point, 3 runs (68 atoms): from 16 s (16 k-points, spin-polarised) to 18 s (60 k-points) on 16 vCPUs (AMD EPYC), summing to 51 s.", "r²SCAN+rVV10 relaxation, 4 runs (68 atoms): from 11 s (16 k-points, 2 steps) to 30 s (18 k-points, 10 steps) on 16 vCPUs (AMD EPYC), summing to 85 s.", "r²SCAN+rVV10 single point with band energies, 2 runs (68 atoms, 16 k-points): 22 s (bands at 22 k-points) and 46 s (bands at 58 k-points) on 16 vCPUs.", "Together these used 56 vCPU-minutes."]}}